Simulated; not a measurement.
{"formula": "AlNbO4", "space_group": "C2/m", "property": "point defect", "of": {"defect": "W on Nb's site"}, "method": {"name": "r²SCAN supercell at one k-point, searched from several starting structures in PBEsol, relaxed in VASP, given its energies by single points in our DFT code, corrected for its size, and set against HSE06's band edges", "program": "VASP 6.6.1 for the supercells' structures, with our DFT code for their energies, our DFT code for the band edges and the permittivity, and pydefect 0.10.1 for the correction", "known_error": "Twenty donors' levels were 0.15 eV from measured ones on average, but the seven deeper than 0.1 eV were 0.4 off and the worst 1.4; formation energies were 0.5 eV off for Schottky and Frenkel pairs, nearly all in halides, and a like calculation of neutral oxygen vacancies was 0.8 eV off. All those tests but the oxygen vacancies' had VASP's energies for the supercells, and not our DFT code's. The cells weren't relaxed again in our DFT code, which would usually change the energies only slightly. A capture's relaxation and emission peak are more sensitive to that."}, "notes": ["Charges from +1 to −1 were calculated, in a supercell of 96 atoms whose images lie 9.9 Å apart. There, at one mean-value k-point, away from Γ, VASP relaxed eight defect structures with PBEsol, and then, with r²SCAN, the best at each charge that the defect held. A relaxation stops, often at its first step in the second functional, once it is predicted to gain under 4 meV more in the first or 8 meV in the second, and that gain is counted. One that runs out of steps may have up to 50 meV left. The size correction (after Kumagai and Oba) uses a static permittivity of 9.6 to 15.5 by axis.", "Where W has a partly filled d or f shell, its levels are less sure, since r²SCAN misplaces such a shell.", "Only the nearest neighbours are listed, so longer bonds may be left out. In such a compound of Nb, HSE06's gap may be too wide as well as too narrow, and the levels' depths err with it. The edges' error also passes into the formation energies of charged states, and of those with a shallow or localised carrier.", "The remaining notes are on the crystal's structure and ground state.", "In a wide-gap oxide of Ti, V, Nb, Ta, Mo or W, the gap in r²SCAN is typically 0 to 15% below the measured edge of absorption, by our tests."], "caution": "Some of these results are doubtful; see the notes after them.", "structure": {"cell": {"a": 12.135, "b": 3.766, "c": 6.482, "beta": 107.77}, "sites": [["Al", "4i", 0.2021, 0, 0.3235], ["Nb", "4i", 0.1047, 0, 0.7369], ["O", "4i", 0.0572, 0, 0.3624], ["O", "4i", 0.1409, 0, 0.0265], ["O", "4i", 0.2631, 0, 0.6418], ["O", "4i", 0.3575, 0, 0.2964]], "relaxed_in": "r²SCAN", "starting_structure": "a calculated one from the Materials Project"}, "values": {"host_band_gap_eV": 5.12, "stable_charges": [1, 0], "further_charges_may_be_stable": true, "transition_levels": [{"charges": "+1/0", "above_valence_band_eV": 4.2, "below_conduction_band_eV": 0.91}], "formation_energy_with_fermi_level_at_valence_band_top_eV": {"+1": -3.38, "0": 0.82}, "formation_energy_with_fermi_level_in_mid_gap_eV": -0.82, "growth_for_these_energies": {"favours_the_defect": "most", "chemical_potentials_from_elements_at_0_K_eV": {"W": 0.0, "Nb": -2.31}, "in_equilibrium_with": ["solid AlWO₄ from the Materials Project"]}, "unpaired_electrons": {"+1": 0, "0": 1}, "capture_of_a_carrier": {"charge_before": 0, "captures": "hole", "zero_phonon_line_eV": 4.2, "relaxation_energy_eV": null, "mean_phonon_energy_meV": null, "huang_rhys_factor": null, "classical_barrier_to_nonradiative_capture_eV": null, "emission_peak_if_radiative_eV": null, "emission_width_at_300_K_eV": null}}, "ground_state": {"method": "r²SCAN", "program": "our DFT code", "energy_above_hull_meV_per_atom": 0, "magnetic_order": "none"}, "notes_on_the_results": {"notes": ["Aligned by the mean electrostatic potential, HSE06's valence-band top lies 0.76 eV below r²SCAN's, and its conduction-band bottom 0.36 eV above r²SCAN's, whose gap is 4.00 eV with the supercell's settings. Unless it is said below, a deep level stays put while those edges move, so its depth changes by that edge's shift.", "The formation energies and levels are from single points in our DFT code with r²SCAN, at the same k-point, on the structures that VASP relaxed: the perfect cell's and the defect's at charges of +1, 0 and −1. The elements' energies are our DFT code's too, as the chemical potentials are. The structures, the spins, the orbitals that decide which states count and the relaxation that follows a capture are VASP's. So are r²SCAN's own gap and band edges above, and the energy by which the perfect crystal traps a carrier, which therefore compares only roughly with the energies here.", "At a charge of +1, it has 5 O at 1.77 to 2.11 Å, where Nb had 5 O at 1.79 to 2.19 Å. At a charge of 0, with one unpaired electron and 68% of the atoms' spin on one W, it has 5 O at 1.76 to 2.08 Å, where Nb had 5 O at 1.79 to 2.19 Å. At a charge of −1, it has 5 O at 1.78 to 2.09 Å, where Nb had 5 O at 1.79 to 2.19 Å.", "At a charge of 0 the defect can capture a hole from the valence-band top, which frees 4.20 eV. The energy that the atoms then give to phonons is too sensitive to the small forces that were left on the initial structure, so it isn't given, and nor is what follows from it. Any error in HSE06's gap passes into these energies. The hole is taken from its band's edge, though by this method it first traps itself in this crystal, by 0.56 eV, which would lower the zero-phonon line by as much.", "At a charge of −1, but for the move of the conduction-band bottom to HSE06's, electrons are bound hardly more deeply than in the perfect crystal, if at all, and may lie on the host. So that charge isn't counted. Whether a charge more negative than 0 is stable isn't known, since that turns on an energy that this method can't give.", "These numbers aren't settled, and are only for information. With the Fermi level at the valence-band top, the formation energy came out at 5.91 eV at a charge of −1. Counted from the valence-band top, the runs put the level (0/−1) at 5.09 eV.", "O₂ is taken as no richer than at 1000 K and 1 bar, and all else is at 0 K. With the Fermi level less than 3.38 eV above the valence-band top its energy is below zero, so it would form until it had pushed the Fermi level back."]}, "run_times": {"this_property": ["Our DFT code, r²SCAN single point, 5 runs: from 6 s (12 atoms, 72 k-points) to 59 s (96 atoms, 1 k-point, spin-polarised) on 4 vCPUs, summing to 2.8 min.", "Our DFT code, HSE06 single point with band energies (12 atoms, 36 k-points, bands at 6 k-points): 28 s on 16 vCPUs (AMD EPYC).", "Our DFT code, r²SCAN single point with band energies (12 atoms, 128 k-points, bands at 4 k-points): 8 s on 4 vCPUs (AMD EPYC).", "Our DFT code, r²SCAN DFPT Γ-point phonons, permittivity and Born charges with their ground state (12 atoms, 72 k-points, further k-points of its own for the field's response): 14 s on 16 vCPUs (AMD EPYC).", "pydefect, finite-size charge corrections, 10 runs: 2 to 3 s each on 4 vCPUs, summing to 22 s.", "Its runs, timed or not, include those on the perfect crystal, and any on an element, but not those behind its hull of competing phases."]}}